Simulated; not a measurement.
{"what": "The passage of one Rh atom through graphene with a divacancy.", "series": ["Metals through graphene with a divacancy (the metal changes)", "Rh through openings in graphene (the opening changes)", "Rh through sheets with a divacancy (the sheet changes)"], "method": "Plane-wave PAW DFT in our DFT code, with a smooth cutoff about 450 eV, Gaussian smearing of 0.05 eV, a dipole correction and a search for lower electronic states at each minimum and top. Structures, and every value that names no other method, are from r²SCAN+rVV10 on a shifted 2×2 k-mesh, at its own lattice constant. The values of HSE06+rVV10, rev-vdW-DF2, RPBE are single points at those structures, and not their own minima or saddles. HSE06's rVV10 has our DFT code's own fitted damping. RPBE has no dispersion. Each value under energies includes the change that r²SCAN+rVV10 gave on a shifted 4×4 k-mesh. The periodic cell is neutral, with one guest, and the sheet free-standing, with no substrate, metal film or field. Energies are static, with no zero-point or thermal terms, and with collinear spin and no spin–orbit coupling.", "search": "The learned potential PET-MAD-S 1.6 proposed the structures: it dropped the atom on up to ten spots of each face (or of one, where they're alike) and put it at 16 random places in the sheet, all within 2.5 Å of the defect's middle, and relaxed 1 way through, of which 1 had its minima relaxed in DFT. The minima and tops given here were then relaxed in r²SCAN+rVV10, with every atom free and the cell fixed, the tops by a climbing elastic band. The atom was also dropped into the widest channel in r²SCAN+rVV10 itself. The path is the lowest over all those hops, which may be joined through copies by symmetry. Hops that looked far lower than the highest weren't climbed. No path was tried on which the atom stays behind in place of one of the sheet's, so a lower route may exist.", "lab_check": "The barriers are unchecked, as we found no measured one for a metal's passage through a known opening. Against related measurements, mostly on supported sheets or bulk crystals, r²SCAN+rVV10 missed two of our marks. Taking a top under the free atom's energy plus 0.3 eV as passable, it gave 4 of 5 reported outcomes (3 of them inferred with DFT's help), but not the only one that was blocked, Au at bilayer silica. For K on graphene it gave a binding 46% (0.46 eV) stronger, and a height just over 7% lower, than those on graphite, against marks of 25% and 7%. It met our marks on 6 bond lengths in graphene's holes (1.2% off on average; 4 are EXAFS fits of N-doped carbon powders) and on adatoms' sites and magnetism (5 of 6 right, but not Co's site).", "known_errors": "The search can miss a lower path or minimum. A second one, with other random starts and twice the effort, moved 5 of 58 random cases' barriers by over 0.1 eV: one down by 0.4 eV (53%), and four up by 8 to 14%. Another learned potential led DFT to a barrier over 0.1 eV lower in 2 of 27 (by 4 to 5%), and to such a deeper minimum in 1 of 28 (by 7% of its binding). Cells about twice as large moved 10 barriers by 0.05 eV on average (1.5% of their mean, but 45% of the smallest), and their binding energies by up to 7%, though the cases that depend most on the k-mesh weren't among them. In 4 cases VASP, on the same structures, differed by up to 0.02 eV in the barrier (at most 8%) and up to 0.13 eV in the binding energy (29% of that one).", "definitions": "A minimum counts if the guest has pulled none of the sheet's atoms from its place and lies within 3.3 Å of the defect's axis, or else only where no other was found. A landing is the lowest such one that an atom dropped from that side relaxed into, which can lie within the sheet, or at which the proposed paths stopped at over 0.5 Å from the middle on that side, if the way from there has the same top. A barrier is the path's top over that landing, so it leaves out the energy to get away again afterwards. The binding energy is the free atom's and the empty sheet's, less that of the deepest minimum that counts, which needn't lie on the path. A height is over the sheet's middle plane, as that lies about the atom. The solid metal is fcc Rh.", "empty_sheet": {"cell": "C70", "unstrained_lattice_constant_A": 2.455, "faces_are_alike": true, "widest_straight_channel_radius_to_the_nuclei_A": 1.77, "buckling_A": 0.01, "cell_moment_muB": {"r²SCAN+rVV10": 0.0, "HSE06+rVV10": 0.0, "rev-vdW-DF2": 0.0, "RPBE": 0.0}, "work_function_of_the_upper_face_eV": 4.47, "about": "This is the lowest form that was found from starts near the plain cut. One whose atoms have hopped to other sites could be lower.", "largest_move_as_the_opening_relaxed_A": 0.34}, "free_atom_moment_muB": {"r²SCAN+rVV10": 3.0, "HSE06+rVV10": 3.0, "rev-vdW-DF2": 3.0, "RPBE": 3.0}, "outcome": "In r²SCAN+rVV10 the opening holds the atom 5.5 eV more tightly than the perfect sheet does, so getting away costs more than passing.", "energies": {"barrier_from_above_eV": {"r²SCAN+rVV10": 0.7, "HSE06+rVV10": 0.63, "rev-vdW-DF2": 0.71, "RPBE": 0.88}, "binding_energy_eV": {"r²SCAN+rVV10": 6.88, "HSE06+rVV10": 6.49, "rev-vdW-DF2": 6.79, "RPBE": 5.51}, "top_over_the_free_atom_eV": {"r²SCAN+rVV10": -6.18, "HSE06+rVV10": -5.86, "rev-vdW-DF2": -6.08, "RPBE": -4.63}, "deepest_minimum_over_the_solid_metal_eV": {"r²SCAN+rVV10": -1.09}, "top_over_the_solid_metal_eV": {"r²SCAN+rVV10": -0.39}, "deepest_minimum_over_an_adatom_on_the_perfect_sheet_eV": {"r²SCAN+rVV10": -5.49, "HSE06+rVV10": -5.22, "rev-vdW-DF2": -5.02, "RPBE": -4.6}, "top_over_an_adatom_on_the_perfect_sheet_eV": {"r²SCAN+rVV10": -4.79, "HSE06+rVV10": -4.59, "rev-vdW-DF2": -4.31, "RPBE": -3.73}}, "agreement": {"barrier_from_above": "The 4 functionals span 0.25 eV (36% of r²SCAN+rVV10's value), and agree on the sign.", "binding_energy": "The 4 functionals span 1.37 eV (20% of r²SCAN+rVV10's value), and agree on the sign.", "top_over_the_free_atom": "The 4 functionals span 1.55 eV (25% of r²SCAN+rVV10's value), and agree on the sign."}, "rates": {"about": "log₁₀ of the passages a second of an atom at the upper landing, by Arrhenius's law with an assumed, and not calculated, attempt frequency of 10¹³ per second. It leaves out getting away on the far side, and the atom's leaving by easier ways.", "at_100_C": {"r²SCAN+rVV10": 3.5, "HSE06+rVV10": 4.5, "rev-vdW-DF2": 3.4, "RPBE": 1.1, "spread_in_decades": 3.4}, "at_400_C": {"r²SCAN+rVV10": 7.8, "HSE06+rVV10": 8.3, "rev-vdW-DF2": 7.7, "RPBE": 6.4, "spread_in_decades": 1.9}}, "landing_from_above": {"height_A": 0.78, "nearest_neighbours_A": {"C": [2.02, 2.02, 2.02, 2.02]}, "guest_hirshfeld_moment_muB": 0.57, "guest_bader_charge_e": 0.57, "sheet_bonds_opened": ["C–C from 1.81 to 2.58 Å", "C–C from 1.81 to 2.58 Å"], "largest_move_of_a_sheet_atom_A": 0.46, "cell_moment_muB": {"r²SCAN+rVV10": 1.0, "HSE06+rVV10": 1.0, "rev-vdW-DF2": 1.0, "RPBE": 1.0}, "work_function_of_the_upper_face_eV": 4.24}, "top_of_the_path": {"height_A": 0.0, "nearest_neighbours_A": {"C": [1.86, 1.86, 2.06, 2.06, 2.31, 2.31]}, "guest_hirshfeld_moment_muB": 0.3, "guest_bader_charge_e": 0.58, "sheet_bonds_opened": ["C–C from 1.81 to 2.58 Å", "C–C from 1.81 to 2.58 Å"], "largest_move_of_a_sheet_atom_A": 0.41, "cell_moment_muB": {"r²SCAN+rVV10": 0.99, "HSE06+rVV10": 1.0, "rev-vdW-DF2": 0.0, "RPBE": 0.0}, "about_the_moments": "On the finer k-mesh r²SCAN+rVV10 gives the cell 0.75 μB, so these moments, and the splitting of any levels, come partly from the coarser one.", "work_function_of_the_upper_face_eV": 4.53, "energy_of_bending_the_sheet_alone_eV": 2.45}, "path": {"about": "From above to below, in r²SCAN+rVV10, without the finer mesh. Energies count from the landing from above, and the images' include the smearing's entropy.", "steps": [{"minimum_eV": 0.0, "height_A": 0.78, "nearest_neighbours_A": {"C": [2.02, 2.02, 2.02, 2.02]}}, {"hop": "climbed", "top_eV": 0.72, "images_height_A": [0.78, 0.67, 0.0, -0.66, -0.78], "images_eV": [0.0, 0.09, 0.72, 0.09, 0.0], "images_cell_moment_muB": [1.0, 1.0, 1.0, 1.0, 1.0]}, {"minimum_eV": 0.0, "height_A": -0.78, "nearest_neighbours_A": {"C": [2.02, 2.02, 2.02, 2.02]}}], "crosses_this_far_from_the_axis_A": 0.3}, "structures": {"about": "Cartesian positions in Å, from r²SCAN+rVV10, of the guest and of 24 of the sheet's atoms about its way.", "cell": [[14.728, 0.0, 0.0], [-7.364, 12.755, 0.0], [0.0, 0.0, 14.0]], "empty": ["C -1.94 2.46 0.00", "C -0.87 1.54 0.00", "C -1.89 3.87 0.00", "C 1.89 -3.87 0.01", "C 0.87 -1.54 0.00", "C 1.94 -2.46 0.00", "C 1.77 0.02 0.00", "C 3.10 -0.45 0.00", "C 0.43 2.20 0.00", "C 1.69 1.48 0.00", "C -0.64 4.52 0.00", "C 0.53 3.72 0.00", "C 3.20 -1.84 0.01", "C 4.29 0.30 0.00", "C 2.95 2.32 0.00", "C 4.23 1.71 0.00", "C -4.29 -0.30 0.00", "C -2.95 -2.32 0.00", "C -3.10 0.45 0.00", "C -1.77 -0.02 0.00", "C -3.20 1.84 0.00", "C -0.53 -3.72 0.00", "C -1.69 -1.48 0.00", "C -0.43 -2.20 0.00"], "landing_from_above": ["Rh 0.00 0.00 0.89", "C -1.80 2.46 0.10", "C -0.55 1.81 0.19", "C -1.82 3.89 0.03", "C 1.82 -3.89 0.03", "C 0.55 -1.81 0.19", "C 1.80 -2.46 0.10", "C 1.84 0.43 0.19", "C 3.03 -0.33 0.10", "C 0.63 2.53 0.07", "C 1.87 1.81 0.07", "C -0.61 4.62 -0.01", "C 0.62 3.93 -0.01", "C 3.04 -1.76 0.10", "C 4.28 0.37 0.03", "C 3.09 2.51 -0.01", "C 4.31 1.78 -0.01", "C -4.28 -0.37 0.03", "C -3.09 -2.51 -0.01", "C -3.03 0.33 0.10", "C -1.84 -0.43 0.19", "C -3.04 1.76 0.10", "C -0.62 -3.93 -0.01", "C -1.87 -1.81 0.07", "C -0.63 -2.53 0.07"], "top_of_the_path": ["Rh 0.14 0.24 0.00", "C -1.89 2.53 0.00", "C -0.68 1.90 0.00", "C -1.86 3.94 0.00", "C 1.82 -3.88 0.00", "C 0.55 -1.78 0.00", "C 1.80 -2.46 0.00", "C 1.99 0.36 0.00", "C 3.14 -0.37 0.00", "C 0.59 2.51 0.00", "C 1.88 1.76 0.00", "C -0.63 4.63 0.00", "C 0.61 3.92 0.00", "C 3.07 -1.78 0.00", "C 4.35 0.36 0.00", "C 3.09 2.49 0.00", "C 4.32 1.77 0.00", "C -4.27 -0.37 0.00", "C -3.09 -2.51 0.00", "C -3.03 0.33 0.00", "C -1.81 -0.41 0.00", "C -3.08 1.76 0.00", "C -0.63 -3.93 0.00", "C -1.87 -1.81 0.00", "C -0.63 -2.52 0.00"]}, "run_times": ["relaxation with r²SCAN+rVV10 in our DFT code (2 atoms): 4 s on 8 vCPUs (AMD EPYC).", "starting structures, relaxed by the learned potential PET-MAD-S 1.6 (70 atoms): 71 s on 4 vCPUs (AMD EPYC).", "r²SCAN+rVV10 relaxations in our DFT code, with searches for lower electronic states, 21 runs (70 to 71 atoms): 85 to 255 s each on 16 vCPUs (AMD EPYC).", "a search for resting places and paths, by the learned potential PET-MAD-S 1.6 (71 atoms): 184 s on 8 vCPUs (AMD EPYC).", "r²SCAN+rVV10 climbing elastic band in our DFT code, with a search for lower electronic states at its top (71 atoms): 947 s on 16 vCPUs (AMD EPYC).", "single points in our DFT code, with searches for lower electronic states, by r²SCAN+rVV10, rev-vdW-DF2, RPBE, 4 runs (1 to 71 atoms): 60 to 499 s each on 16 vCPUs (AMD EPYC, Intel Xeon).", "HSE06+rVV10 single point in our DFT code, started from r²SCAN+rVV10's, with searches for lower electronic states, 4 runs (1 to 71 atoms): 14 to 26 s each on one H200.", "single points in our DFT code, with searches for lower electronic states, by r²SCAN+rVV10 (70 atoms): 280 s on 16 vCPUs (AMD EPYC).", "r²SCAN+rVV10 relaxation of the solid metal in our DFT code (1 atoms): 10 s on 8 vCPUs (AMD EPYC)."]}